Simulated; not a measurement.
{"formula": "KPbRhO4", "space_group": "Imma", "property": "refractive index and optical absorption", "method": {"name": "r²SCAN by independent particles, moved to HSE06's gap, without excitons, local fields, phonons or spin–orbit coupling", "program": "dft"}, "notes": ["The onsets share the error of HSE06's gap. In our tests on 13 compounds of Ru, Rh or Os without moments, to which it gave under 2.3 eV, HSE06's gap was always wider than the measured one, by 0.35 eV on average.", "Coordinates of k are in the reciprocal axes of the conventional cell."], "caution": "Some of these results are doubtful; see the notes after them.", "structure": {"cell": {"a": 6.336, "b": 7.032, "c": 9.441}, "sites": [["K", "4e", 0, 0.25, 0.6455], ["Pb", "4a", 0, 0, 0], ["Rh", "4c", 0.25, 0.25, 0.25], ["O", "8h", 0, 0.0678, 0.2381], ["O", "8i", 0.2301, 0.25, 0.0373]], "relaxed_in": "r²SCAN", "starting_structure": "a calculated one from the Alexandria database"}, "values": {"refractive_index_at_long_wavelengths": 2.88, "electronic_permittivity": 8.29, "refractive_index_at_589_nm": 3.61, "refractive_index_at_589_nm_by_polarisation": {"along a": 3.42, "along b": 3.36, "along c": 4.07}, "birefringence_at_long_wavelengths": 0.442, "birefringence_at_589_nm": 0.714, "abbe_number": null, "onset_of_direct_absorption_at_1_per_μm_eV": 1.62, "onset_above_band_gap_eV": 0.06, "onset_of_direct_absorption_at_10_per_μm_eV": 1.82, "direct_absorption_at_589_nm_per_μm": 44, "efficiency_of_an_ideal_solar_cell_0.5_μm_thick_by_direct_absorption_percent": 28.8}, "ground_state": {"method": "r²SCAN", "program": "dft", "energy_above_hull_meV_per_atom": 70, "magnetic_order": "none"}, "notes_on_the_results": {"notes": ["The shift to HSE06's gap, of 0.83 eV, is probably set by d or f levels. It would then be false for the other transitions, and this spectrum far from the real one.", "Every transition is moved up by 0.83 eV, which makes the least direct gap 1.60 eV, as in HSE06. The band gap in HSE06 is 1.56 eV, and without phonons nothing is absorbed between the two.", "The transition across r²SCAN's least direct gap, at the zone-boundary point k = (0, 0, 1), is weak: its Kane energy 2|p|²/m is 0.67 eV, as a mean over polarisations (0.00 along a, 2.0 along b and 0.00 along c). The first transition at that point whose mean Kane energy is 1 eV or more lies 0.80 eV higher.", "Some polarisation reaches 1 per μm at 1.60 eV, and at 1.78 eV all of them do, a spread of 0.19 eV. By axis, it is first reached at 1.78 eV along a, 1.60 eV along b and 1.64 eV along c.", "Up to 9 eV, the mean ε₂, smoothed by 0.1 eV, has peaks of 13 at 2.1 eV, 3.9 at 3.8 eV and 6.0 at 5.6 eV.", "Light of 589 nm lies above the direct gap, so the index there is the real part of a complex one, which we haven't tested and which can change fast with the wavelength. The mean index doesn't rise from 656 nm to 486, where it is 4.25 and 2.83, so it has no Abbe number.", "Sunlight (AM1.5G) offers 26.9 mA/cm² above the band gap of 1.56 eV, of which a film 500 nm thick on a mirror, with no reflection at its front, absorbs 24.9. With only the radiative loss of a perfect absorber with that gap, a film's efficiency would be 28.8%. That is as uncertain as the absorption near the edge.", "The shift exceeds the gap that it corrects, so the strength of the absorption near the edge is uncertain. If p, d or f levels of Pb form a band edge, spin–orbit coupling mixes them, which can brighten a weak or forbidden transition, though not one that parity forbids, and can shrink the spread between polarisations.", "The remaining notes are on the crystal's structure and ground state.", "In our tests on compounds of Rh, Ir, Pd, Pt or Au with oxygen or a halogen, so narrow a gap in r²SCAN was typically 45 to 65% narrower than HSE06's, which may itself be too wide."], "on_the_method": {"known_error": "In our test on pyrite, in which so large a shift was set by d levels, this method put the edge of absorption over 1 eV too high."}}, "run_times": {"this_property": ["HSE06 single point with band energies (14 atoms, 75 k-points, bands at 6 k-points): 25 s on 16 vCPUs (Intel Xeon).", "r²SCAN single point with independent-particle optics (14 atoms, 144 k-points, 72-point k-mesh for the optics, 119 bands, k·p interpolation between the k-points): 86 s on 4 vCPUs (Intel Xeon).", "r²SCAN single point with independent-particle optics (14 atoms, 144 k-points, 1 k-point for the optics, 29 empty bands): 45 s on 4 vCPUs (Intel Xeon).", "Together these used 15 vCPU-minutes."]}}